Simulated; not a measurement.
{"formula": "CrMoO3", "space_group": "R-3", "property": "phonon spectrum", "method": {"name": "harmonic phonons by finite displacements in r²SCAN+U", "program": "Our DFT code for the forces and phonopy 4.13 for the interpolation, with our own scripts for the force constants and sums", "known_error": "In our tests of r²SCAN on magnetic insulators, mostly with a U, the highest optical frequency at Γ, without any longitudinal shift, was typically 1% from the measured one and at worst 35% (17 crystals), and the entropy, which lacks the spins' part, up to 22% too low (4)."}, "notes": ["The force constants are from frozen waves at 4 distinct wavevectors, on a superlattice that is at least 10 Å across.", "The LO–TO splitting is from Born charges and ε∞ found by perturbation theory in our DFT code with PBEsol+U, on the crystal as relaxed in PBEsol+U, with a U of 2.8 eV on Cr and 4.38 eV on Mo, so the longitudinal modes and the highest frequency are less sure than the rest.", "The optical frequencies at Γ are without the shift of the longitudinal modes.", "The sums over the modes are given whether or not the crystal survives to each temperature, and leave out anharmonicity, thermal expansion and the spins' part.", "An instability between the calculated wavevectors could be missed, as could a weak one to a uniform strain.", "The Debye temperature is that of a Debye spectrum with the same mean frequency, and can lie far from the usual one, which rests on the sound waves.", "The dispersion's lines are in the reciprocal axes of the conventional cell, and run from Γ up to the wave that doubles the primitive cell. A point with * is interpolated, which is least sure for the lowest branches, and can make a real mode imaginary. At ζ = 0 the longitudinal modes have their shift for that direction.", "Wavevectors q are in the reciprocal axes of the conventional cell.", "The remaining notes are on the crystal's structure and ground state.", "In r²SCAN+U, our DFT code puts Mo₂O₃, of which our lists have no measured sample, 0.2 eV per Mo below a mixture of Mo and MoO₂, with the metal at its fitted energy. VASP, whose U acts on other orbitals, puts it 0.1 eV above. So the energy of a reaction in which trivalent Mo changes its valence is unsure by a few tenths of an eV per Mo, which can bear on the energy above the hull.", "The gap in r²SCAN+U may be too narrow, but a U on Mo or W can also open a gap in a crystal that is really a metal.", "r²SCAN+U can choose the wrong magnetic order, or give one to a crystal that really has none."], "caution": "The crystal's structure or ground state is in some doubt; see the notes after the results.", "values": {"has_imaginary_modes": false, "highest_frequency_cm-1": 692, "optical_frequencies_at_gamma_cm-1": [206, 206, 206, 257, 257, 270, 332, 332, 361, 366, 366, 397, 406, 406, 420, 494, 498, 498, 500, 500, 516, 576, 576, 590, 604, 604, 670], "highest_longitudinal_frequency_at_gamma_cm-1": 681, "frequencies_at_zone_boundary_cm-1": {"q = (0, 1/2, 1)": [111, 142, 158, 177, 178, 196, 205, 237, 260, 293, 343, 349, 373, 374, 389, 417, 419, 422, 482, 492, 500, 518, 523, 541, 557, 560, 618, 632, 642, 665], "q = (1/2, 0, 1/2)": [137, 146, 150, 161, 189, 198, 241, 248, 285, 300, 302, 336, 363, 374, 396, 400, 423, 428, 483, 486, 507, 520, 529, 557, 569, 575, 622, 623, 656, 660], "q = (0, 0, 3/2)": [144, 144, 165, 165, 187, 214, 232, 232, 263, 273, 340, 340, 378, 378, 392, 404, 404, 408, 491, 491, 510, 510, 551, 559, 568, 568, 607, 607, 678, 692]}, "dispersion_cm-1": {"(ζ, 0, 0)": {"ζ = 0": [0, 0, 0, 206, 206, 206, 257, 258, 270, 332, 332, 361, 366, 366, 397, 406, 406, 420, 494, 498, 500, 500, 516, 560, 576, 576, 590, 604, 670, 681], "ζ = 3/4*": [109, 126, 169, 194, 197, 203, 212, 222, 274, 304, 326, 335, 371, 378, 396, 401, 416, 424, 485, 498, 503, 507, 530, 558, 564, 585, 598, 619, 670, 671], "ζ = 3/2": [111, 142, 158, 177, 178, 196, 205, 237, 260, 293, 343, 349, 373, 374, 389, 417, 419, 422, 482, 492, 500, 518, 523, 541, 557, 560, 618, 632, 642, 665]}, "(ζ, ζ, 0)": {"ζ = 0": [0, 0, 0, 206, 206, 206, 257, 258, 270, 332, 332, 361, 366, 366, 397, 406, 406, 420, 494, 498, 500, 500, 516, 560, 576, 576, 590, 604, 670, 681], "ζ = 1/3*": [134, 149, 161, 166, 177, 193, 212, 250, 271, 310, 317, 331, 365, 381, 390, 408, 422, 430, 488, 494, 502, 508, 529, 534, 566, 574, 622, 631, 641, 665], "ζ = 1/2": [111, 142, 158, 177, 178, 196, 205, 237, 260, 293, 343, 349, 373, 374, 389, 417, 419, 422, 482, 492, 500, 518, 523, 541, 557, 560, 618, 632, 642, 665]}, "(0, 0, ζ)": {"ζ = 0": [0, 0, 0, 206, 206, 206, 257, 257, 270, 332, 332, 364, 366, 366, 405, 406, 406, 420, 494, 498, 498, 500, 500, 576, 576, 584, 604, 604, 670, 678], "ζ = 3/4*": [83, 83, 123, 202, 202, 202, 237, 237, 265, 328, 341, 341, 369, 369, 396, 405, 405, 418, 493, 493, 507, 507, 518, 571, 571, 576, 607, 607, 674, 686], "ζ = 3/2": [144, 144, 165, 165, 187, 214, 232, 232, 263, 273, 340, 340, 378, 378, 392, 404, 404, 408, 491, 491, 510, 510, 551, 559, 568, 568, 607, 607, 678, 692]}}, "density_of_states": {"bin_width_cm-1": 40, "percent_of_modes": [0, 1, 2, 5, 10, 7, 4, 5, 6, 10, 10, 0, 13, 7, 7, 6, 6, 0]}, "mean_frequency_cm-1": 394, "mean_frequency_by_element_cm-1": {"Cr": 311, "Mo": 221, "O": 479}, "debye_temperature_of_the_mean_frequency_K": 756, "widest_gap_cm-1": 49, "branch_groups": [{"branches": 18, "range_cm-1": [0, 431], "kinetic_energy_percent": {"O": 39, "Mo": 31, "Cr": 30}}, {"branches": 12, "range_cm-1": [480, 692], "kinetic_energy_percent": {"O": 91}}], "zero_point_energy_meV_per_atom": 73.3, "vibrational_free_energy_meV_per_atom": {"50 K": 73, "100 K": 72, "200 K": 66, "298 K": 54, "600 K": -20, "1000 K": -172}, "vibrational_entropy_J_per_K_mol_atoms": {"50 K": 0.5, "100 K": 2.7, "200 K": 9.1, "298 K": 15.6, "600 K": 30.2, "1000 K": 42.3}, "isochoric_heat_capacity_J_per_K_mol_atoms": {"50 K": 1.4, "100 K": 5.6, "200 K": 13.6, "298 K": 18.3, "600 K": 22.9, "1000 K": 24.2}, "isochoric_specific_heat_at_298_K_J_per_g_K": 0.467, "mean_on_site_force_constant_N_per_m": {"Cr": 340, "Mo": 345, "O": 232}, "rms_displacement_along_one_axis_at_298_K_Å": {"Cr": 0.054, "Mo": 0.054, "O": 0.066}, "rms_displacement_along_one_axis_at_0_K_Å": {"Cr": 0.035, "Mo": 0.031, "O": 0.05}, "rms_displacement_by_axis_at_298_K_Å": {"Cr": {"c": 0.055, "perpendicular to c": 0.054}, "Mo": {"c": 0.052, "perpendicular to c": 0.055}, "O": {"c": 0.068, "perpendicular to c": 0.065}}}, "structure": {"cell": {"a": 5.094, "c": 14.424}, "sites": [["Cr", "6c", 0, 0, 0.1552], ["Mo", "6c", 0, 0, 0.3468], ["O", "18f", 0.0118, 0.3138, 0.7553]], "relaxed_in": "r²SCAN+U (U = 1 eV on Cr and 2.7 eV on Mo)", "starting_structure": "a calculated one from the Open Quantum Materials Database"}, "ground_state": {"method": "r²SCAN+U", "program": "our DFT code", "energy_above_hull_meV_per_atom": 2, "magnetic_order": "antiferromagnetic"}, "notes_on_the_results": {"notes": ["The zone's boundary is listed only where a wave doubles the cell. The softest mode there has 57% of its kinetic energy on Mo, 22% on Cr and 21% on O.", "The forces are those of its calculated antiferromagnetic order at 0 K.", "The remaining notes are on the crystal's structure and ground state.", "A U works against bonds between atoms of Mo or W, and favours moments in their place. In this crystal, atoms of Mo or W have moments, and their polyhedra share edges or faces. Not all such neighbours really bond. But if these do, their moments, their couplings and the gap may be false, and a form with shorter bonds may be more stable. An oxide may also seem much more stable than it is: of 36 with such moments, the U lowered the energy above the hull in 28, and by over 100 meV per atom in 11."]}, "run_times": {"this_property": ["Our DFT code, r²SCAN+U single point (10 atoms, 200 k-points, spin-polarised): 20 s on 4 vCPUs (AMD EPYC).", "Our DFT code, r²SCAN+U single point, 47 runs (spin-polarised): from 13 s (10 atoms, 200 k-points) to 29 s (20 atoms, 100 k-points) on 16 vCPUs (AMD EPYC), summing to 18 min.", "Our DFT code, PBEsol+U single point, 2 runs (10 atoms, spin-polarised): 8 s (98 k-points) and 22 s (432 k-points) on 4 vCPUs (AMD EPYC).", "Our DFT code, PBEsol+U relaxation (10 atoms, 98 k-points, spin-polarised, 6 steps): 16 s on 4 vCPUs (AMD EPYC).", "Our DFT code, PBEsol+U single point with band energies (10 atoms, 432 k-points, bands at 92 k-points, spin-polarised): 13 s on 16 vCPUs (AMD EPYC).", "Our DFT code, PBEsol+U single point with band energies, 2 runs (10 atoms, 432 k-points, spin-polarised): 24 s (bands at 23 k-points) and 24 s (bands at 30 k-points) on 4 vCPUs (AMD EPYC).", "Our DFT code, PBEsol+U DFPT permittivity and Born charges with their ground state (10 atoms, 162 k-points, further k-points of its own for the field's response, spin-polarised): 20 s on 16 vCPUs (AMD EPYC).", "phonopy, phonon spectrum and thermal properties from given force constants (10 atoms): 5 s on 4 vCPUs (AMD EPYC).", "phonopy, phonon density of states from given force constants (10 atoms): 5 s on 4 vCPUs (AMD EPYC).", "phonopy, phonon dispersion from given force constants (10 atoms): 2 s on 4 vCPUs (AMD EPYC).", "Together these used 5.0 vCPU-hours."]}}